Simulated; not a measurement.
{"formula": "CsRbHfTe3", "space_group": "C2/c", "property": "electric field gradients and quadrupole couplings", "method": {"name": "r²SCAN+rVV10", "program": "dft", "known_error": "In our tests on 74 crystals, 83 quadrupole couplings of various elements lay typically 10% from the measured ones, and within 25% four times in five, though small ones can be far off."}, "notes": ["The gradients are for atoms at rest. Vzz is the tensor's principal value of largest size. A coupling is the size of eQVzz/h, for the isotope's tabulated quadrupole moment Q (Stone, IAEA, INDC(NDS)-0833, 2021). A site's number counts its element's sites in the structure's order.", "Spin–orbit coupling is left out, which can move the gradients at and beside Hf and Te. In our tests it moved some heavy elements' by next to nothing, and Bi's in Bi₂Se₃ by over half.", "The remaining notes are on the crystal's structure and ground state.", "The gap in r²SCAN+rVV10 is typically 20 to 30% too narrow, by our tests."], "caution": "Some of these results are doubtful; see the notes after them.", "values": {"sites": {"Cs": {"Vzz_1e21_V_per_m2": -5.45, "asymmetry": 0.39, "isotope": "133Cs", "quadrupole_coupling_size_MHz": 0.452, "highest_NQR_line_MHz": 0.095}, "Rb": {"Vzz_1e21_V_per_m2": -3.29, "asymmetry": 0.49, "Vzz_axis": "along b (towards a neighbouring Te)", "isotope": "87Rb", "quadrupole_coupling_size_MHz": 10.6, "highest_NQR_line_MHz": 5.51}, "Hf": {"Vzz_1e21_V_per_m2": -10.1, "asymmetry": 0.68, "isotope": "177Hf", "quadrupole_coupling_size_MHz": 820, "highest_NQR_line_MHz": 167}, "Te1": {"Vzz_1e21_V_per_m2": -9.21, "asymmetry": 0.94}, "Te2": {"Vzz_1e21_V_per_m2": -5.43, "asymmetry": 0.63}}}, "structure": {"cell": {"a": 8.032, "b": 17.473, "c": 7.573, "beta": 109.03}, "sites": [["Cs", "4e", 0, 0.2475, 0.25], ["Rb", "4e", 0, 0.6041, 0.25], ["Hf", "4e", 0, 0.9575, 0.25], ["Te", "4e", 0, 0.8011, 0.25], ["Te", "8f", 0.2295, 0.0495, 0.5214]], "relaxed_in": "r²SCAN+rVV10", "starting_structure": "a calculated one from the Alexandria database"}, "ground_state": {"method": "r²SCAN+rVV10", "program": "dft", "energy_above_hull_meV_per_atom": 39, "magnetic_order": "none"}, "notes_on_the_results": {"notes": ["Where the asymmetry is near 1, Vzz's sign and axis say little."]}, "run_times": {"this_property": ["r²SCAN+rVV10 single point with electric field gradients (12 atoms, 90 k-points): 9 s on 16 vCPUs (AMD EPYC)."]}}